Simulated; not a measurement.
{"step": "RuCl2(CO)3* → RuCl2(CO)2* + CO*", "covered_by": "H*, 10 in the cell, or 9.8 a nm²", "face": "Ru(0001)", "about": "Part of a network of reactions for the thermal atomic layer deposition of Ru on itself. The slab was cut from the crystal at rev-vdW-DF2's lattice (a = 2.711, c = 4.276 Å), and is 6.4 Å thick, with its lowest 50% of atoms held. In rev-vdW-DF2's tests of this slab with Cl, CO and an adatom, a finer k-mesh than the energies' moved an energy of adsorption by up to 0.01 eV (0.5%), a wider cell (where the site was the same) by 0.01 eV (0.6%), and more held layers by 0.07 eV (3.3%), where the percentages are of those energies' mean size.", "method": "Plane-wave PAW DFT in our DFT code. rev-vdW-DF2 made the structures and vibrations, from starts that learned potentials proposed, and r²SCAN+rVV10, optB88-vdW and RPBE are single points on those structures. optB88-vdW is close kin to rev-vdW-DF2, so their agreement shows little. RPBE has no dispersion, so it binds large fragments too weakly, to the slab and to each other. A star marks what is adsorbed. Energies are electronic, with no zero-point energy unless they say so. PET-MAD ran with D3 dispersion. The slab is Ru64, with its lowest 32 atoms held, in a cell of 1.02 nm² by 25 Å, with a dipole correction. Its k-mesh is 2×2 shifted for structures and 3×3 shifted for energies, which are extrapolated from a Gaussian smearing of 0.2 eV. Each energy had a search for lower electronic states. rev-vdW-DF2's also tested for a magnet, and the other methods have spin only where it found one. In a bond or a structure the slab's atoms are marked (s) and the layer's (l), and z is from the slab's highest atom under the layer alone. Atoms count as bonded within 1.22 times the sum of their covalent radii plus 0.1 Å, and hollows of different stacking aren't told apart. Wavenumbers are with the slab held still, so by the reduced mass the stretch of a bond to one of its atoms is too low, by up to about half where that atom is much the lighter. The layer is held still too, so the stretch of a heavy atom's bond to one of its light atoms can be several times too low. The layer's copies are spectators, and whatever the equation names is added to them. Every structure has that same count, which stay whole on the slab but are arranged anew, and its energy is taken against the layer alone, as its own search arranged it, which needn't be the lowest way. What is added can squeeze the spectators into the rest of a small cell, which can cost more than on a wide face at this coverage. Only a metal atom that is added, bare or in a complex, may bond to spectators, and not if one of its ligands is their like. Any other bond to one counts as another species, and so as another step. Whether such a layer would form, or last at a process's temperature, isn't tested here. Each reactant and product is at its lowest found, in a cell of its own with the whole layer. But RuCl2(CO)3* was sought by landing the free molecule, so a lower form may lie behind a barrier. A path may pass through such a form, and the values still count from the given one.", "the_layer_alone_in_rev-vdW-DF2": {"copies_by_their_bonds": {"H to 3 Ru": 10}}, "search": "The learned potential PET-MAD began 18 scans and 40 guesses with the bonds half made, tried tops in 64 further arrangements of the spectators, and refined the lowest. DFT tried 3 of its lowest paths, and a lower one may exist. Moves between sites, of the spectators too, are taken to be faster than the step.", "known_errors": ["Against 15 barriers of small molecules on Ru, Rh, Ir and NiAl, derived from measurements (three are those of functionals that match molecular beams, one of them RPBE), the mean absolute error was 0.41 eV (46% of the mean size) in rev-vdW-DF2, 0.50 (55%) in r²SCAN+rVV10, 0.35 (39%) in optB88-vdW and 0.16 (18%) in RPBE. On average rev-vdW-DF2 put the 7 from the gas 0.56 eV (77%) too low, the 5 splittings on the surface 0.29 eV (31%) too low and the 3 recombinations 0.28 eV (22%) too high. In rev-vdW-DF2, 29 differences between them of over 0.2 eV (0.87 on average) were 58% off, and 86% had the right sign. So rev-vdW-DF2 missed our pass mark (0.2 eV and 25%, with differences under 50% off and 85% right in sign). RPBE met it. Trends between faces are barely tested. No measured case had a halogen, a precursor or a large ligand, or was on Mo or a silicide.", "In all 26 whole reactions that were checked against tabulated enthalpies (of metal halides, carbonyls and RuO₄), all four methods put the way from the gaseous precursor to the film too far uphill, by a mean 1.6 to 1.9 eV a molecule (47% to 57% of the mean size). Their spread doesn't show this error, and how it's shared among the steps is unknown.", "That check is of clean faces. Among spectators only two values were checked, water's binding among O on Ru and CO's barrier to burning among O on Rh (with 0.44 of a layer, against the measured 0.5), and the mean absolute error was 0.18 eV (20% of the mean size) in rev-vdW-DF2, 0.33 (37%) in r²SCAN+rVV10, 0.18 (21%) in optB88-vdW and 0.27 (30%) in RPBE. These are too few for a pass.", "A lower arrangement may exist. A fragment that is no step's reactant has seldom had such a start.", "Of 161 random states and tops on covered faces, a search twice as long from another seed found one lower by over 0.1 eV for 29 (18%), by 1.12 eV at most, and only a higher one for 25. It found one for 1 of the 2 that had none.", "In 14 random cases with no spin in the narrower cells, VASP's r²SCAN+rVV10 gave the saddles' heights over their two ends within 0.008 eV of this program's on average (1.0% of their mean size), and 0.04 eV at worst."], "outcome": "The top is a saddle that was converged on DFT's forces, with a negative curvature along its mode. DFT relaxations from its two sides gave the structures before and after it. Those could stop at 0.05 eV/Å, so either may be a shelf and no true minimum.", "top_above_the_reactants_eV": {"covered": {"rev-vdW-DF2": 0.12, "r²SCAN+rVV10": 0.11, "optB88-vdW": 0.11, "RPBE": 0.12, "range": "0.01 eV, 9% of their mean size (0.01 eV without RPBE)"}, "clean": {"rev-vdW-DF2": 0.2, "r²SCAN+rVV10": 0.15, "optB88-vdW": 0.2, "RPBE": 0.19}}, "top_above_the_free_molecule_eV": {"covered": {"rev-vdW-DF2": -3.5, "r²SCAN+rVV10": -4.0, "optB88-vdW": -3.46, "RPBE": -1.36, "range": "2.64 eV, 86% of their mean size (0.54 eV without RPBE)", "signs": "agree"}, "clean": {"rev-vdW-DF2": -4.63, "r²SCAN+rVV10": -5.22, "optB88-vdW": -4.54, "RPBE": -2.5}}, "rise_of_the_top_from_the_clean_face_eV": {"rev-vdW-DF2": 1.14, "r²SCAN+rVV10": 1.22, "optB88-vdW": 1.09, "RPBE": 1.14, "range": "0.13 eV, 11% of their mean size (0.13 eV without RPBE)", "signs": "agree"}, "entrance": "PET-MAD pressed the molecule through the layer onto the slab and lifted it off in several ways, and DFT relaxed only the highest point of the lowest one or two, with the height of its centre held and springs that keep its bonds from stretching far, which can raise it. A point whose layer then moved by over 0.8 Å is passed over, so the easiest way in may be lower. It lay 2.5 Å from the slab, and at -0.79 eV against the free molecule in rev-vdW-DF2. So no clear barrier over the gas was seen, but the potential may hide one further in. In rev-vdW-DF2 it takes 0.6 eV/Å to hold it there, so it's on a steep slope, and the top lies elsewhere.", "rates": {"about": "By transition-state theory, at kT/h over the highest in free energy of the top and the two sides, with no tunnelling, diffusion or count of equivalent paths. Where two fragments meet, a constant is per site, and is to be multiplied by both coverages. The adsorbate's atoms vibrate harmonically on a rigid slab, with imaginary modes and those under 50 cm⁻¹ raised to that, which understates the entropy of what is loosely bound. They leave out the layer's own vibrations and the entropy of its arrangements. The products apart have no energy here, so no rise to them is counted.", "°C": [200, 300, 400], "forward": {"rev-vdW-DF2_zero_point_change_to_the_top_eV": -0.01, "rev-vdW-DF2_prefactor_over_the_top_at_300_°C_per_s": "2.7e+12", "log10_rate_constant_per_s": {"rev-vdW-DF2": [11.2, 11.5, 11.6], "r²SCAN+rVV10": [11.4, 11.6, 11.7], "optB88-vdW": [11.4, 11.6, 11.7], "RPBE": [11.2, 11.5, 11.6], "range": [0.2, 0.1, 0.1], "range_without_RPBE": [0.2, 0.1, 0.1]}}, "from_the_gas": {"about": "Of an ideal gas that is trapped at every collision, and then either leaves or takes this step, on 15 sites a nm². It assumes a free way to where the path begins, which may be a ready hole in the layer, so the real chance may be orders of magnitude lower.", "collisions_per_site_and_s_at_10_Pa": [5000.0, 4600.0, 4200.0], "log10_chance_per_collision_if_the_way_in_is_free": {"rev-vdW-DF2": [0.0, 0.0, 0.0], "r²SCAN+rVV10": [0.0, 0.0, 0.0], "optB88-vdW": [0.0, 0.0, 0.0], "RPBE": [0.0, 0.0, 0.0], "range": [0.0, 0.0, 0.0], "range_without_RPBE": [0.0, 0.0, 0.0]}}}, "in_rev-vdW-DF2": {"apart": {"RuCl2(CO)3*": "Ru to 2 Ru; C to 1 Ru; Cl to 2 Ru (×2)"}, "along_the_path": {"before": {"eV_against_the_top_on_the_structures_mesh": -0.14, "parting_Ru1–C2_Å": 2.05, "bonded": "Ru to 2 Ru; C to 1 Ru; Cl to 2 Ru (×2)"}, "top": {"eV_against_the_top_on_the_structures_mesh": 0.0, "parting_Ru1–C2_Å": 2.61, "bonded": "Ru to 3 Ru; C to 1 Ru; Cl to 2 Ru (×2)"}, "after": {"eV_against_the_top_on_the_structures_mesh": -0.14, "parting_Ru1–C2_Å": 3.57, "bonded": "Ru to 3 Ru; C to 3 Ru; Cl to 2 Ru (×2)"}}, "at_the_top": {"bonds_to_the_slab_Å": {"Ru1–Ru(s)": [2.62, 2.91, 3.03], "C2–Ru(s)": [1.9], "Cl8–Ru(s)": [2.5, 2.5], "Cl9–Ru(s)": [2.51, 2.54]}, "own_bonds_Å": {"C2–O3": 1.17, "Ru1–C4": 1.85, "C4–O5": 1.16, "Ru1–C6": 1.91, "C6–O7": 1.15, "Ru1–Cl8": 2.59, "Ru1–Cl9": 2.56}, "bader_charge_e": -0.81, "bader_charges_e": {"Ru1": 0.65, "C2": 0.82, "O3": -1.1, "C4": 0.9, "O5": -1.1, "C6": 0.96, "O7": -1.08, "Cl8": -0.43, "Cl9": -0.42}, "work_function_eV": {"the_layer_alone": 5.28, "with_it": 5.53}, "wavenumbers_cm-1": "71i 48 56 57 68 84 98 115 126 141 144 167 176 201 220 284 388 415 435 438 451 507 513 523 1880 1945 2021", "to_the_nearest_spectators_Å": ["C4–H(l) 2.63", "Ru1–H(l) 2.73", "Cl9–H(l) 3.08"], "structure_Å": "Ru1 0.00 0.00 2.32; C2 -2.41 -0.96 2.06; O3 -2.94 -1.30 3.04; C4 -0.57 1.67 2.90; O5 -0.90 2.64 3.44; C6 -0.16 -0.54 4.14; O7 -0.29 -0.88 5.23; Cl8 0.70 -2.48 2.06; Cl9 2.47 0.61 2.12; Ru(s) -2.00 -0.49 0.26; Ru(s) -0.62 1.87 0.02; Ru(s) 0.69 -0.43 -0.17; Ru(s) -0.61 -2.79 -0.04; Ru(s) 2.02 -2.78 -0.03; Ru(s) 2.07 1.86 -0.03; Ru(s) 3.38 -0.41 -0.01; H(l) -0.63 3.48 1.00; H(l) -2.06 1.20 0.99; H(l) 2.05 3.46 1.01"}}, "doubts": ["Some of these results are doubtful; see the notes after them."], "notes_on_the_results": {"doubts": ["In rev-vdW-DF2 1 of 5 starts of RuCl2(CO)3* on the clean face didn't stay as they were. The lowest of those became RuCl(CO)3* + Cl*, 0.22 eV below the given state, which may be short-lived.", "On PET-MAD 61 of 112 starts of RuCl2(CO)3* on the clean face broke up, so it may split as it lands. Its state is only the lowest that stayed whole."]}, "run_times": ["a search for a fragment's layers with the learned potential PET-MAD (88 atoms): 776 s on 16 vCPUs (AMD EPYC).", "anneals by molecular dynamics, and relaxations with a learned potential, and not DFT (74 atoms): 102 s on one shared H100.", "relaxations with a learned potential, and not DFT (74 atoms): 1 s on one shared H100.", "rev-vdW-DF2 relaxation of a slab in our DFT code, 5 runs (74 atoms): 25 to 85 s each on 16 vCPUs (AMD EPYC, Intel Xeon).", "rev-vdW-DF2 single point on a slab in our DFT code, with a search for lower electronic states, 4 runs (74 to 83 atoms): 26 to 622 s each on 16 vCPUs (AMD EPYC).", "a search for a fragment's poses with the learned potential PET-MAD (73 atoms): 841 s on 16 vCPUs (AMD EPYC).", "a search for a step's saddles with the learned potential PET-MAD, 2 runs (73 to 83 atoms): 927 to 1,131 s each on 16 vCPUs (AMD EPYC).", "a search for a fragment's poses among spectators with the learned potential PET-MAD (83 atoms): 765 s on 16 vCPUs (AMD EPYC).", "rev-vdW-DF2 search for a saddle and its ends in our DFT code, with the learned potential PET-MAD choosing the steps (83 atoms): 1,115 s on 16 vCPUs (AMD EPYC).", "r²SCAN+rVV10 single point on a slab in our DFT code, with a search for lower electronic states, 2 runs (74 to 83 atoms): 209 to 211 s each on 16 vCPUs (AMD EPYC).", "optB88-vdW single point on a slab in our DFT code, with a search for lower electronic states, 2 runs (74 to 83 atoms): 56 to 83 s each on 16 vCPUs (AMD EPYC).", "RPBE single point on a slab in our DFT code, with a search for lower electronic states, 2 runs (74 to 83 atoms): 45 to 61 s each on 16 vCPUs (AMD EPYC).", "rev-vdW-DF2 force constants of an adsorbate by finite differences in our DFT code, 2 runs (83 atoms): 556 to 706 s each on 16 vCPUs (AMD EPYC)."]}